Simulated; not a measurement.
{"formula": "Ga5Ge", "space_group": "Cmmm", "property": "relaxed structure and formation energy", "method": {"name": "r²SCAN", "program": "dft", "known_error": "On alloys and other crystals with few anions or none in our tests, it missed measured formation enthalpies by 0.05 eV per atom and volumes by 1.5% on average. Its competing phases and elements may have used one too. Put on one zero, their energies agreed within 0.13 meV per atom in nine of ten, but about one magnetic run in fifty ended in another state."}, "notes": ["The hull is built from a list of measured and predicted phases of these elements, in the same method. Most of those were relaxed by a learned potential and then loosely by DFT, which in a few left the potential's cell as it was.", "The states at the Fermi level are averaged over about 0.1 eV.", "A label such as Ga1 counts that element's sites, in the structure's order.", "The formation energy is relative to α-Ga and diamond Ge.", "Our list of phases has no other structure of this formula, so none was compared."], "values": {"formation_energy_eV_per_atom": 0.202, "energy_above_hull_meV_per_atom": 202, "cohesive_energy_eV_per_atom": 2.81, "band_gap_eV": 0.0, "states_at_fermi_level_per_eV_per_atom": 0.36, "unenhanced_sommerfeld_coefficient_mJ_per_K2_per_mol_of_atoms": 0.84, "density_g_per_cm3": 6.44, "volume_Å3_per_atom": 18.1, "magnetic_order": "none", "dimensions_of_bonding": 3, "is_polar": false, "nearest_neighbours_Å": {"Ga–Ga": 2.78, "Ga–Ge": 2.8}, "neighbours": {"Ga1": "8 Ga (4 at 2.78 and 4 at 3.06 Å) and 4 Ge at 3.05 Å [cuboctahedron]", "Ga2": "10 Ga at 2.79 to 3.06 Å and 2 Ge at 2.80 Å [cuboctahedron]", "Ga3": "10 Ga at 2.78 to 3.06 Å and 2 Ge at 3.04 Å [cuboctahedron]", "Ge": "12 Ga (4 at 2.80, 4 at 3.04 and 4 at 3.05 Å) [cuboctahedron]"}, "shortest_distances_of_other_pairs_Å": {"Ge–Ge": 3.94}, "lowest_mixture_of_other_formulas": [{"formula": "Ga", "share_of_atoms": 0.833}, {"formula": "Ge", "share_of_atoms": 0.167}], "energy_above_that_mixture_meV_per_atom": 202}, "structure": {"cell": {"a": 4.646, "b": 11.866, "c": 3.939}, "sites": [["Ga", "2a", 0, 0, 0], ["Ga", "4i", 0, 0.3323, 0], ["Ga", "4j", 0, 0.1658, 0.5], ["Ge", "2c", 0.5, 0, 0.5]], "relaxed_in": "r²SCAN", "before_relaxation": {"source": "a calculated one from the Alexandria database", "space_group": "Cmmm", "cell": {"a": 4.529, "b": 13.128, "c": 3.844}, "sites": [["Ga", "2a", 0, 0, 0], ["Ga", "4i", 0, 0.3353, 0], ["Ga", "4j", 0, 0.1664, 0.5], ["Ge", "2c", 0.5, 0, 0.5]]}}, "notes_on_the_results": {"notes": ["DFT reaches this structure both by itself and after a learned potential has taken the relaxation's first steps. No distortion of lower symmetry was looked for, except any that an order of spins or orbitals brings, so the crystal may be unstable against one.", "No moments survive from a start with parallel spins."]}, "run_times": {"relaxation_and_ground_state": ["The learned potential PET-MAD, first guess at the structure, which DFT may not use (6 atoms): 10 s on 4 vCPUs (AMD EPYC).", "r²SCAN single point, 4 runs (6 atoms): from 5 s (336 k-points, light settings) to 10 s (80 k-points, spin-polarised) on 4 vCPUs, summing to 30 s.", "r²SCAN relaxation, 4 runs (6 atoms): from 8 s (120 k-points, 9 steps) to 52 s (336 k-points, 12 steps) on 4 vCPUs, summing to 2.4 min.", "r²SCAN relaxation (6 atoms, 144 k-points, 9 steps): 5 s on 16 vCPUs (AMD EPYC).", "r²SCAN single point with band energies (6 atoms, 400 k-points, bands at 316 k-points): 9 s on 4 vCPUs (AMD EPYC 9R45).", "Together these used 14 vCPU-minutes."]}}